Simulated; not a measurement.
{"formula": "MnCo2InC", "space_group": "P4/mmm", "property": "magnetic ground state among collinear orders", "method": {"name": "r²SCAN", "program": "dft", "known_error": "On metals of V to Ni other than oxides and halides in our tests, it told rightly whether a magnet has a net moment or is an antiferromagnet in 82 of 96, made strong magnets' net moments 14% too large on average, and gave moments to 13 of 22 that have no magnetic order. Its competing phases and elements may have used any of our builds. Put on one zero, their energies agreed within 0.13 meV per atom in nine of ten, but about one magnetic run in fifty ended in another state."}, "notes": ["The moments are spins alone, and a site's is that within a sphere whose radius is about 0.4 of its atom's shortest bond.", "r²SCAN puts the magnetic metals Cr, Fe and Co too low in energy beside many of their compounds, so one that has been made can seem unstable, most of all where that element is among its competing phases.", "Plain r²SCAN's moments in the antiferromagnetic metals that we tested were about right where the measured ones are large, but 1 to 2 μB too high where those are about 2 μB or less. Plain r²SCAN also gives moments, small or large, to many metals that have no magnetic order."], "caution": "Some of these results are doubtful; see the notes after them.", "structure": {"cell": {"a": 3.916, "c": 3.938}, "sites": [["Mn", "1a", 0, 0, 0], ["Co", "2e", 0, 0.5, 0.5], ["In", "1c", 0.5, 0.5, 0], ["C", "1b", 0, 0, 0.5]], "relaxed_in": "r²SCAN", "starting_structure": "a calculated one from the Alexandria database"}, "values": {"magnetic_order": "antiferromagnetic", "kind_of_order_is_decided_in_this_method": true, "net_moment_μB_per_formula_unit": 0.0, "site_moments_μB": {"Mn": [2.64, -2.64], "Co": [1.4, -1.4]}, "list_of_orders": [{"order": "parallel spins (1.1 μB on Co)", "energy_meV_per_magnetic_atom": 0}, {"order": "the ground state's order (spins opposed in half of the Co–Co pairs at 2.74 Å, half of the Co–Mn pairs at 2.76 Å and all of the Mn–Mn pairs at 3.94 Å)", "energy_meV_per_magnetic_atom": 3.1}, {"order": "spins opposed in half of the Co–Co pairs at 2.74 Å, 1/4 of the Co–Mn pairs at 2.76 Å and none of the Mn–Mn pairs at 3.94 Å (0.9 to 1.2 μB on Co)", "energy_meV_per_magnetic_atom": 12.4}, {"order": "spins opposed in all of the Co–Co pairs at 2.74 Å, half of the Co–Mn pairs at 2.76 Å and all of the Mn–Mn pairs at 3.94 Å (0.8 μB on Co)", "energy_meV_per_magnetic_atom": 85}, {"order": "Co opposed to Mn (spins opposed in none of the Co–Co pairs at 2.74 Å, all of the Co–Mn pairs at 2.76 Å and none of the Mn–Mn pairs at 3.94 Å)", "energy_meV_per_magnetic_atom": 88}]}, "ground_state": {"method": "r²SCAN", "program": "dft", "energy_above_hull_meV_per_atom": 140}, "notes_on_the_results": {"notes": ["By their coarse meshes of k-points, the list's energies can be several meV off.", "Spins are opposed in half of the Co–Co pairs at 2.77 Å and in half of the Co–Mn pairs at 2.78 Å. The spins form alternating (111) layers, 2.3 Å apart.", "This is the lowest state found from ten collinear starts. The list's distances and energies, per Mn or Co atom, are from rougher runs with fewer k-points, on the structure relaxed from parallel spins. With the two compared states relaxed and with the full k-points, this state lies 6.5 meV per Mn or Co atom below parallel spins. The list leaves out further states, from +25 up.", "In its magnetic order, a distortion strains the crystal by up to 1.9%, which is averaged out in the structure that is given."]}}